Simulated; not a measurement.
{"subject": "A step of wet etching: the Si–O bond of Si(OSiH₃)₂(CH₃)–OSiH₃, attacked in water by HF with H₃PO₄, with 3 further water molecules", "context": "The cluster is a free molecule that stands for one site of a low-k organosilicate, with no lattice to hold it. The etchant is met in hot phosphoric acid with a fluoride. Clusters and etchants are crossed systematically, so this needn't be a workable etch, and one step's rate isn't a film's etch rate.", "cluster_smiles": "C[Si:1](O[SiH3])(O[SiH3])[O:2][SiH3]", "etchant_smiles": "[FH:3].OP(O)(O)=O", "numbered_atoms": "1 is the centre, 2 leaves it, and 3 or an atom like it attacks. Protons on N, O, S and halogens are free to move, so the names are of the starting forms.", "total_charge": 0, "method": {"search": "A learned potential (OrbMol-v2), with a correction for the solvent that we fitted to DFT, searched at random for the complexes, intermediates and saddles, with protons passing directly or by way of the other molecules. It kept only paths on which the named etchant breaks the named bond, though a water may bind the centre too, and which leave the cluster's other bonds whole. So an attack by another of the molecules, on another bond or on a capping group may be faster. Most of that search ran on a quicker network that we taught to copy the potential, which then refined the lowest. All structures are closed shells, so no path by way of radicals, or of the solid's own electrons and holes, was searched.", "structures_and_vibrations": "B3LYP-D4 in PySCF, in a C-PCM continuum of water with SMD's radii (but at least 2 Å for metals), then converged the lowest candidates, followed each saddle downhill to both its ends by relaxations in short steps, and gave the vibrations, by differences of its forces. Its basis is def2-SVP on H to F, and def2-TZVP on heavier atoms without the main groups' f functions, with diffuse functions on N, chalcogens and halogens. Every structure, vibration and energy here is from DFT or beyond. ", "energies": "Final energies are single points by PySCF, in the def2-TZVPD basis with density fitting, in SMD's continuum of water at 25 °C, with SMD18's radii for Br and I and at least 2 Å for each metal. Elements past Kr have def2's scalar-relativistic core potentials, and there is no other relativity, no spin–orbit coupling and no counterpoise correction. The second continuum is C-PCM, with 1.2 times the van der Waals radii (1.32 Å for H, and at least 2.4 Å for metals) and no surface tensions. The values in a vacuum are on the same structures. There most ions with two or more negative charges don't bind their last electrons, which only the basis holds in. CCSD(T) is a composite estimate of its basis limit in a vacuum, with ωB97M-V's solvation energy added: Hartree–Fock in quadruple zeta, MP2's correlation extrapolated from triple and quadruple zeta (both by PySCF), and Psi4's DLPNO-CCSD(T) less its local MP2 in triple zeta, with its normal cut-offs, but for a tight one on pairs and looser ones on triples. The bases are jun-cc-pV(n+d)Z for H, B to F and Al to Cl, cc-pwCVnZ for the d block, and aug-cc-pwCVnZ less its highest diffuse shell for the heavier p block, with core potentials from Cu on. The d block's outer cores and the heavier p block's d shells are correlated, and other cores are frozen. On 14 small reactions of ours, the local approximation was 0.014 eV (0.6% of their mean size) from canonical CCSD(T) on average, and at most 0.04 eV (3%), and bound every complex a little too weakly.", "charges_and_bond_orders": "Charges, Wiberg's bond orders (both in intrinsic atomic orbitals) and frontier levels are ωB97M-V's in SMD. Atoms are numbered by their lines in that point's own structure, and angles are in degrees.", "free_energies": "A free energy adds to each method's energy the zero-point and thermal terms of a rigid rotor and harmonic oscillator, with Grimme's free-rotor entropy for soft modes, at 1 mol/L. Each state is the lowest arrangement that was found for it, with no symmetry number or entropy of conformers, so values are for one bond. Changes of conformer and of hydrogen bonds, the moves of protons away from an intermediate's centre or within the reactants' and products' complexes, and a metal's uptake of water are all taken to be fast.", "barriers_and_rates": "The barrier is the largest rise in free energy along the path, from the separate reactants, their complex, or any intermediate that is reached before that rise's top. B3LYP-D4, with estimated thermal terms, judges which minima off the path are so reached. But where such a minimum seemed deep enough to raise the barrier, and its way in lay within about 30 kJ/mol of that top, ωB97M-V at 25 °C settles it for all methods. Every method's barrier is along the path that is lowest by ωB97M-V, which needn't be its own lowest. Rates are Eyring's, with no tunnelling or recrossing. The continuum is that of pure water at 25 °C at every temperature, which is a rough stand-in for a hot or concentrated bath, and its own entropy is counted in the energy. Bringing molecules together costs a gas's entropy here, so a barrier from the separate reactants probably grows too fast with temperature, by roughly 15 kJ/mol in 100 K, and these rates give no reliable activation energy."}, "known_errors": "These calculations missed their check against measurements, in every method. On 31 measured rates of molecules in water, ωB97M-V's barriers are 13 kJ/mol (17%) off on average, which is over a hundredfold in rate. It orders 49 of 53 clearly different pairs of molecules' rates rightly, but its differences are about as far off as the measured ones are large. Against 19 etch rates of Si, Ge and their compounds, each taken as one site's barrier, it's 27 kJ/mol (30%) off, and orders only 16 of 21 clear pairs rightly, so it doesn't predict selectivities. Its 22 activation energies are 30 kJ/mol (51%) too low on average. No molecule tested an oxidation, fluoride's attack on Si, or any bond of Si or Ge but Si–O, and nothing tested HfO₂, ZrO₂, a low-k film or any III–V compound but AlN. For Si–O bonds, ωB97M-V's barriers are 13 kJ/mol (19%) too high on average for four methylsiloxanes with H₃O⁺ and OH⁻, but 30 (30%) too low against six etch rates of silica. In our own tests, three new searches in place of the one, with an earlier and less thorough way of following them up, moved 102 barriers by 4 kJ/mol (6%) on average, 13 of them by over 10, and by at most 26. Converging and vibrating the structures again in a triple-zeta basis on every atom moved 21 smaller cases' barriers by 1.2 kJ/mol (1.4%) on average, and by at most 4. The forces leave out the grid's response. Adding it, on a finer grid, moved 34 structures' free energies by 0.3 kJ/mol on average (0.4% of a typical barrier), and by at most 3.", "separate_reactants": {"about": "The zero of every level is the cluster alone at 1 mol/L, and the etchant together with its waters at 1 mol/L, each in the continuum. That leaves out the coming together of HF and H₃PO₄ from a dilute bath, whose free energy is +3 kJ/mol by ωB97M-V at 1 mol/L, from three waters round each.", "cluster": {"centre": "Si2", "centre's_charge": 1.84, "centre's_neighbours": [{"atoms": "Si2–O7", "group": "O(Si), which leaves", "length_ang": 1.637, "bond_order": 0.72, "charge": -1.01, "hydrogen_bonds_accepted": 0}, {"atoms": "Si2–C1", "group": "CH₃", "length_ang": 1.834, "bond_order": 0.82, "charge": -0.93, "angle_from_the_leaving_atom": 111}, {"atoms": "Si2–O3", "group": "O(Si)", "length_ang": 1.637, "bond_order": 0.72, "charge": -1.01, "hydrogen_bonds_accepted": 0, "angle_from_the_leaving_atom": 108}, {"atoms": "Si2–O5", "group": "O(Si)", "length_ang": 1.637, "bond_order": 0.72, "charge": -1.01, "hydrogen_bonds_accepted": 0, "angle_from_the_leaving_atom": 108}], "highest_filled_eV": -10.901, "lowest_empty_eV": 0.839}, "etchant_with_its_waters": {"molecules": "H₃PO₄ + HF + 3 H₂O", "highest_filled_eV": -11.449}}, "mechanism": "associative: the centre takes a new group, and the bond breaks afterwards", "lowest_path_found": [{"point": "the reactants' complex", "molecules": "Si₄CH₁₂O₃ + H₃PO₄ + HF + 3 H₂O", "free_energy_at_25_C_kJ_per_mol": {"ωB97M-V": 31.7, "PBE0-D3(BJ)": 28.1, "r²SCAN-D4": 26.6, "LC-ωPBE-D3(BJ)": 29.8, "ωB97M-V in C-PCM": 38.8}, "energy_without_thermal_terms_by_ωB97M-V_kJ_per_mol": -37.0, "centre": "Si2", "centre's_charge": 1.83, "centre's_neighbours": [{"atoms": "Si2–O7", "group": "O(Si), which leaves", "length_ang": 1.66, "bond_order": 0.68, "charge": -0.99, "hydrogen_bonds_accepted": 1}, {"atoms": "Si2–C1", "group": "CH₃", "length_ang": 1.837, "bond_order": 0.81, "charge": -0.94, "angle_from_the_leaving_atom": 111}, {"atoms": "Si2–O3", "group": "O(Si)", "length_ang": 1.639, "bond_order": 0.72, "charge": -1.0, "hydrogen_bonds_accepted": 1, "angle_from_the_leaving_atom": 105}, {"atoms": "Si2–O5", "group": "O(Si)", "length_ang": 1.614, "bond_order": 0.76, "charge": -1.0, "hydrogen_bonds_accepted": 0, "angle_from_the_leaving_atom": 109}]}, {"point": "saddle 1", "what": "Between the two ends of its descents, Si2–F9 forms and H30 moves from F9 to O17.", "unstable_mode_per_cm": "120i", "that_mode_mostly_changes": ["Si2–F9"], "free_energy_at_25_C_kJ_per_mol": {"ωB97M-V": 74.4, "PBE0-D3(BJ)": 81.2, "r²SCAN-D4": 73.3, "LC-ωPBE-D3(BJ)": 75.8, "ωB97M-V in C-PCM": 83.4}, "energy_without_thermal_terms_by_ωB97M-V_kJ_per_mol": 3.7, "centre": "Si2", "centre's_charge": 1.78, "centre's_neighbours": [{"atoms": "Si2–O7", "group": "O(Si), which leaves", "length_ang": 1.713, "bond_order": 0.6, "charge": -0.99, "hydrogen_bonds_accepted": 1}, {"atoms": "Si2–C1", "group": "CH₃", "length_ang": 1.848, "bond_order": 0.82, "charge": -0.91, "angle_from_the_leaving_atom": 101}, {"atoms": "Si2–O3", "group": "O(Si)", "length_ang": 1.637, "bond_order": 0.74, "charge": -0.99, "hydrogen_bonds_accepted": 0, "angle_from_the_leaving_atom": 98}, {"atoms": "Si2–O5", "group": "O(Si)", "length_ang": 1.672, "bond_order": 0.67, "charge": -0.97, "hydrogen_bonds_accepted": 1, "angle_from_the_leaving_atom": 96}, {"atoms": "Si2–F9", "group": "F", "length_ang": 2.247, "bond_order": 0.18, "charge": -0.62, "hydrogen_bonds_accepted": 1, "angle_from_the_leaving_atom": 175}], "other_changing_bonds": [{"atoms": "F9–H30", "length_ang": 1.341, "bond_order": 0.25}, {"atoms": "O17–H30", "length_ang": 1.066, "bond_order": 0.58}]}, {"point": "intermediate 1", "what": "an adduct", "molecules": "Si₄CH₁₂O₃F⁻ + H₃PO₄ + H₃O⁺ + 2 H₂O", "free_energy_at_25_C_kJ_per_mol": {"ωB97M-V": 66.6, "PBE0-D3(BJ)": 68.9, "r²SCAN-D4": 59.9, "LC-ωPBE-D3(BJ)": 64.4, "ωB97M-V in C-PCM": 78.1}, "energy_without_thermal_terms_by_ωB97M-V_kJ_per_mol": -5.3, "centre": "Si2", "centre's_charge": 1.78, "centre's_neighbours": [{"atoms": "Si2–O7", "group": "O(Si), which leaves", "length_ang": 1.789, "bond_order": 0.51, "charge": -0.99, "hydrogen_bonds_accepted": 1}, {"atoms": "Si2–C1", "group": "CH₃", "length_ang": 1.866, "bond_order": 0.8, "charge": -0.91, "angle_from_the_leaving_atom": 94}, {"atoms": "Si2–O3", "group": "O(Si)", "length_ang": 1.663, "bond_order": 0.7, "charge": -1.0, "hydrogen_bonds_accepted": 0, "angle_from_the_leaving_atom": 91}, {"atoms": "Si2–O5", "group": "O(Si)", "length_ang": 1.705, "bond_order": 0.63, "charge": -0.97, "hydrogen_bonds_accepted": 1, "angle_from_the_leaving_atom": 90}, {"atoms": "Si2–F9", "group": "F", "length_ang": 1.83, "bond_order": 0.39, "charge": -0.61, "hydrogen_bonds_accepted": 1, "angle_from_the_leaving_atom": 175}]}, {"point": "saddle 2", "what": "Between the two ends of its descents, H31 moves from O15 to O10 and H32 moves from O14 to O7.", "unstable_mode_per_cm": "515i", "that_mode_mostly_changes": ["O7–H32", "O14–H32"], "free_energy_at_25_C_kJ_per_mol": {"ωB97M-V": 65.4, "PBE0-D3(BJ)": 63.4, "r²SCAN-D4": 55.7, "LC-ωPBE-D3(BJ)": 61.3, "ωB97M-V in C-PCM": 81.5}, "energy_without_thermal_terms_by_ωB97M-V_kJ_per_mol": -0.9, "note": "By ωB97M-V, with the thermal terms, it lies under a neighbouring minimum, and so is no barrier from that side.", "centre": "Si2", "centre's_charge": 1.8, "centre's_neighbours": [{"atoms": "Si2–O7", "group": "O(Si), which leaves", "length_ang": 1.857, "bond_order": 0.43, "charge": -0.93, "hydrogen_bonds_accepted": 1}, {"atoms": "Si2–C1", "group": "CH₃", "length_ang": 1.863, "bond_order": 0.79, "charge": -0.92, "angle_from_the_leaving_atom": 91}, {"atoms": "Si2–O3", "group": "O(Si)", "length_ang": 1.669, "bond_order": 0.68, "charge": -1.0, "hydrogen_bonds_accepted": 0, "angle_from_the_leaving_atom": 86}, {"atoms": "Si2–O5", "group": "O(Si)", "length_ang": 1.7, "bond_order": 0.64, "charge": -0.97, "hydrogen_bonds_accepted": 1, "angle_from_the_leaving_atom": 89}, {"atoms": "Si2–F9", "group": "F", "length_ang": 1.749, "bond_order": 0.46, "charge": -0.63, "hydrogen_bonds_accepted": 0, "angle_from_the_leaving_atom": 174}], "other_changing_bonds": [{"atoms": "O7–H32", "length_ang": 1.246, "bond_order": 0.37}, {"atoms": "O10–H31", "length_ang": 1.406, "bond_order": 0.26}, {"atoms": "O14–H32", "length_ang": 1.163, "bond_order": 0.46}, {"atoms": "O15–H31", "length_ang": 1.069, "bond_order": 0.57}]}, {"point": "intermediate 2", "what": "an adduct", "molecules": "Si₄CH₁₃O₃F + H₃PO₄ + 3 H₂O", "free_energy_at_25_C_kJ_per_mol": {"ωB97M-V": 51.3, "PBE0-D3(BJ)": 56.3, "r²SCAN-D4": 52.4, "LC-ωPBE-D3(BJ)": 52.1, "ωB97M-V in C-PCM": 59.4}, "energy_without_thermal_terms_by_ωB97M-V_kJ_per_mol": -22.4, "centre": "Si2", "centre's_charge": 1.82, "centre's_neighbours": [{"atoms": "Si2–O7", "group": "OH(Si), which leaves", "length_ang": 2.059, "bond_order": 0.29, "charge": -0.84, "hydrogen_bonds_accepted": 0}, {"atoms": "Si2–C1", "group": "CH₃", "length_ang": 1.852, "bond_order": 0.82, "charge": -0.91, "angle_from_the_leaving_atom": 87}, {"atoms": "Si2–O3", "group": "O(Si)", "length_ang": 1.651, "bond_order": 0.7, "charge": -1.0, "hydrogen_bonds_accepted": 0, "angle_from_the_leaving_atom": 81}, {"atoms": "Si2–O5", "group": "O(Si)", "length_ang": 1.678, "bond_order": 0.67, "charge": -0.98, "hydrogen_bonds_accepted": 1, "angle_from_the_leaving_atom": 86}, {"atoms": "Si2–F9", "group": "F", "length_ang": 1.699, "bond_order": 0.51, "charge": -0.61, "hydrogen_bonds_accepted": 0, "angle_from_the_leaving_atom": 175}]}, {"point": "saddle 3", "what": "Between the two ends of its descents, Si2–O7 breaks.", "unstable_mode_per_cm": "65i", "that_mode_mostly_changes": ["Si2–O7"], "free_energy_at_25_C_kJ_per_mol": {"ωB97M-V": 52.6, "PBE0-D3(BJ)": 58.6, "r²SCAN-D4": 54.6, "LC-ωPBE-D3(BJ)": 55.0, "ωB97M-V in C-PCM": 61.3}, "energy_without_thermal_terms_by_ωB97M-V_kJ_per_mol": -22.1, "centre": "Si2", "centre's_charge": 1.83, "centre's_neighbours": [{"atoms": "Si2–O7", "group": "OH(Si), which leaves", "length_ang": 2.266, "bond_order": 0.2, "charge": -0.86, "hydrogen_bonds_accepted": 0}, {"atoms": "Si2–C1", "group": "CH₃", "length_ang": 1.844, "bond_order": 0.83, "charge": -0.91, "angle_from_the_leaving_atom": 83}, {"atoms": "Si2–O3", "group": "O(Si)", "length_ang": 1.639, "bond_order": 0.72, "charge": -1.0, "hydrogen_bonds_accepted": 0, "angle_from_the_leaving_atom": 79}, {"atoms": "Si2–O5", "group": "O(Si)", "length_ang": 1.667, "bond_order": 0.69, "charge": -0.98, "hydrogen_bonds_accepted": 1, "angle_from_the_leaving_atom": 84}, {"atoms": "Si2–F9", "group": "F", "length_ang": 1.674, "bond_order": 0.55, "charge": -0.61, "hydrogen_bonds_accepted": 0, "angle_from_the_leaving_atom": 176}]}, {"point": "the products' complex", "molecules": "Si₃CH₉O₂F + H₃PO₄ + SiH₄O + 3 H₂O", "free_energy_at_25_C_kJ_per_mol": {"ωB97M-V": 22.7, "PBE0-D3(BJ)": 22.5, "r²SCAN-D4": 20.0, "LC-ωPBE-D3(BJ)": 23.6, "ωB97M-V in C-PCM": 28.4}, "energy_without_thermal_terms_by_ωB97M-V_kJ_per_mol": -47.3, "centre": "Si2", "centre's_charge": 1.89, "centre's_neighbours": [{"atoms": "Si2–O7", "group": "OH(Si), which leaves", "length_ang": 4.108, "bond_order": 0, "charge": -0.9, "hydrogen_bonds_accepted": 1}, {"atoms": "Si2–C1", "group": "CH₃", "length_ang": 1.827, "bond_order": 0.84, "charge": -0.93}, {"atoms": "Si2–O3", "group": "O(Si)", "length_ang": 1.61, "bond_order": 0.77, "charge": -1.0, "hydrogen_bonds_accepted": 0}, {"atoms": "Si2–O5", "group": "O(Si)", "length_ang": 1.648, "bond_order": 0.7, "charge": -0.99, "hydrogen_bonds_accepted": 1}, {"atoms": "Si2–F9", "group": "F", "length_ang": 1.624, "bond_order": 0.62, "charge": -0.58, "hydrogen_bonds_accepted": 0}], "imaginary_modes_counted_as_real_per_cm": ["24i"]}], "barrier": {"at_25_C_kJ_per_mol": {"ωB97M-V": 74.4, "PBE0-D3(BJ)": 81.2, "r²SCAN-D4": 73.3, "LC-ωPBE-D3(BJ)": 75.8, "ωB97M-V in C-PCM": 83.4}, "range_over_the_methods_kJ_per_mol": 10.1, "that_range_as_percent_of_ωB97M-V's_barrier": 14, "by_ωB97M-V_it_runs": "from the separate reactants to saddle 1", "its_parts_by_ωB97M-V_kJ_per_mol": {"energy_in_a_vacuum": -33.3, "the_continuum": 37.0, "zero_point_energy": 10.0, "thermal_enthalpy": -1.9, "minus_T_times_entropy": 62.6}, "the_same_rise_by_the_structures'_B3LYP-D4_kJ_per_mol": 81.5}, "rates": [{"celsius": 25, "barrier_by_ωB97M-V_kJ_per_mol": 74.4, "log10_of_the_rate_per_second_with_1_mol_per_L_of_etchant_with_its_parts_together": {"ωB97M-V": -0.2, "PBE0-D3(BJ)": -1.4, "r²SCAN-D4": -0.1, "LC-ωPBE-D3(BJ)": -0.5, "ωB97M-V in C-PCM": -1.8}}, {"celsius": 80, "barrier_by_ωB97M-V_kJ_per_mol": 85.8, "log10_of_the_rate_per_second_with_1_mol_per_L_of_etchant_with_its_parts_together": {"ωB97M-V": 0.2, "PBE0-D3(BJ)": -0.8, "r²SCAN-D4": 0.3, "LC-ωPBE-D3(BJ)": 0.0, "ωB97M-V in C-PCM": -1.2}}, {"celsius": 160, "barrier_by_ωB97M-V_kJ_per_mol": 102.3, "log10_of_the_rate_per_second_with_1_mol_per_L_of_etchant_with_its_parts_together": {"ωB97M-V": 0.6, "PBE0-D3(BJ)": -0.2, "r²SCAN-D4": 0.7, "LC-ωPBE-D3(BJ)": 0.4, "ωB97M-V in C-PCM": -0.5}}], "net_reaction": {"about": "That bond's reaction with the neutral reagent, between separate molecules in the continuum with no explicit water, each at 1 mol/L but for water, which is pure. Against eight measured equilibria, ωB97M-V's net reactions are 28 kJ/mol (109%) too favourable for the four in which HF replaces a borate's OH, and 6 (47%) off on average for the rest. Against the NBS tables (Wagman et al., J. Phys. Chem. Ref. Data 11, Suppl. 2, 1982), ωB97M-V in SMD hydrates a lone HF 14 kJ/mol (43%) too weakly, and a water 4 kJ/mol (16%) too strongly, which by itself makes the side with HF too high.", "smiles": "C[Si](O[SiH3])(O[SiH3])O[SiH3] + F >> C[Si](F)(O[SiH3])O[SiH3] + O[SiH3]", "free_energy_at_25_C_kJ_per_mol": {"ωB97M-V": -31.0, "PBE0-D3(BJ)": -27.9, "r²SCAN-D4": -33.5, "LC-ωPBE-D3(BJ)": -26.1, "CCSD(T)": -29.7, "ωB97M-V in C-PCM": -27.6}, "energy_without_thermal_terms_by_ωB97M-V_kJ_per_mol": -24.2}, "other_saddles_or_held_points": {"about": "These are the structures' own B3LYP-D4 energies, with no thermal terms, above the reactants' complex. None is on the paths above.", "list": [{"between": ["the reactants' complex", "the products' complex"], "is_a_saddle": true, "energy_kJ_per_mol": 79.1, "changing_bonds_ang": ["Si–O 1.89", "Si–F 1.82", "O–H 1.18", "O–H 1.24", "O–H 1.10", "O–H 1.36"]}]}, "starts_in_the_search": 10160, "series": ["Si(OSiH₃)₂R–OSiH₃, in which what changes is the group R on the centre", "Si–OSiH₃, with OSiH₃ or CH₃ on the centre, in which what changes is the number of CH₃ groups on the centre", "Si(OSiH₃)₂(CH₃)–OSiH₃ with each etchant"], "structures_ang": {"the separate cluster": ["C -0.436 2.514 -1.015", "Si -0.142 0.832 -0.345", "O -1.552 0.116 0.077", "Si -2.288 -0.923 1.121", "O 0.814 0.897 0.982", "Si 1.932 0.108 1.898", "O 0.594 -0.116 -1.459", "Si 0.783 -1.652 -2.021", "H 0.515 2.979 -1.320", "H -0.908 3.155 -0.255", "H -1.099 2.469 -1.893", "H -1.984 -0.538 2.520", "H -1.806 -2.304 0.877", "H -3.748 -0.852 0.884", "H 2.375 1.025 2.972", "H 1.325 -1.108 2.493", "H 3.090 -0.284 1.059", "H -0.543 -2.267 -2.273", "H 1.557 -1.586 -3.281", "H 1.519 -2.465 -1.022"], "the reactants' complex": ["C 1.717 -2.632 -1.947", "Si 1.108 -1.272 -0.873", "O 1.077 -1.687 0.712", "Si 0.497 -2.867 1.722", "O 2.018 0.057 -0.978", "Si 2.838 1.349 -1.566", "O -0.459 -0.880 -1.256", "Si -1.327 -0.658 -2.664", "F -0.287 2.528 -1.447", "O -1.916 1.241 2.962", "P -1.778 1.228 1.421", "O -1.849 -0.292 0.998", "O -0.521 1.864 0.889", "O -3.080 1.945 0.951", "O 0.077 0.433 4.286", "O -3.047 2.818 -1.467", "O 1.734 0.783 2.185", "H 2.752 -2.896 -1.681", "H 1.702 -2.328 -3.006", "H 1.088 -3.529 -1.836", "H 0.287 -2.263 3.054", "H 1.495 -3.959 1.813", "H -0.778 -3.399 1.188", "H 4.276 0.994 -1.651", "H 2.343 1.700 -2.917", "H 2.673 2.494 -0.645", "H -2.590 0.009 -2.289", "H -1.603 -1.980 -3.273", "H -0.544 0.173 -3.605", "H -0.355 2.241 -0.489", "H -1.114 0.874 3.521", "H -1.364 -0.514 0.159", "H -3.097 2.275 -0.021", "H 0.787 0.500 3.589", "H 0.008 -0.512 4.492", "H -2.092 2.769 -1.680", "H -3.472 2.190 -2.073", "H 1.749 -0.078 1.729", "H 1.048 1.281 1.690"], "saddle 1": ["C -0.528 -0.986 1.291", "Si 0.947 -0.518 0.280", "O 2.158 -1.593 0.039", "Si 2.399 -3.075 -0.647", "O 0.761 0.599 -0.950", "Si 0.758 0.467 -2.613", "O 1.759 0.532 1.362", "Si 3.384 0.816 1.541", "F -0.041 -1.791 -1.286", "O -0.807 4.524 1.647", "P -0.671 3.016 1.208", "O -2.017 2.449 0.965", "O 0.270 3.047 -0.053", "O 0.127 2.310 2.363", "O -3.565 -2.709 0.517", "O -2.899 1.076 -1.208", "O -2.417 -1.445 -1.464", "H -0.355 -0.752 2.350", "H -1.415 -0.429 0.955", "H -0.748 -2.058 1.194", "H 2.432 -3.004 -2.124", "H 3.731 -3.523 -0.170", "H 1.384 -4.054 -0.197", "H -0.582 0.165 -3.154", "H 1.762 -0.514 -3.072", "H 1.153 1.817 -3.085", "H 3.511 2.052 2.347", "H 4.029 1.010 0.221", "H 4.036 -0.308 2.252", "H -1.367 -1.616 -1.384", "H 0.023 4.969 1.897", "H 0.787 1.607 2.059", "H 0.498 2.146 -0.432", "H -2.584 -0.444 -1.344", "H -4.533 -2.742 0.455", "H -2.593 1.569 -1.985", "H -2.528 1.559 -0.427", "H -2.876 -1.922 -0.700", "H -3.382 -2.248 1.352"], "intermediate 1": ["C -1.019 -1.597 1.293", "Si 0.400 -1.312 0.115", "O 1.747 -2.287 0.088", "Si 2.181 -3.722 -0.587", "O 0.321 -0.124 -1.105", "Si 0.340 -0.280 -2.761", "O 1.216 -0.139 1.191", "Si 2.835 0.158 1.299", "F -0.389 -2.429 -1.100", "O -1.189 3.868 1.354", "P -1.085 2.368 0.950", "O -2.450 1.817 0.684", "O -0.143 2.321 -0.309", "O -0.341 1.633 2.115", "O 0.989 4.990 2.171", "O -3.301 0.626 -1.339", "O -2.960 -1.851 -1.493", "H -0.729 -1.406 2.335", "H -1.845 -0.913 1.045", "H -1.407 -2.622 1.210", "H 2.227 -3.643 -2.066", "H 3.541 -4.036 -0.085", "H 1.259 -4.811 -0.182", "H -0.984 -0.660 -3.300", "H 1.367 -1.257 -3.184", "H 0.694 1.064 -3.278", "H 2.988 1.463 1.992", "H 3.468 0.254 -0.040", "H 3.537 -0.879 2.094", "H -2.020 -2.126 -1.355", "H -0.322 4.305 1.671", "H 0.308 0.890 1.807", "H 0.080 1.389 -0.631", "H -3.114 -0.413 -1.364", "H 1.602 5.151 1.435", "H -2.910 1.027 -2.135", "H -2.893 1.099 -0.498", "H -3.470 -2.308 -0.806", "H 1.472 4.396 2.769"], "saddle 2": ["C -1.502 -2.529 0.825", "Si -0.033 -1.890 -0.125", "O 1.523 -2.433 0.137", "Si 2.540 -3.519 -0.565", "O -0.255 -0.619 -1.232", "Si -0.555 -0.735 -2.870", "O 0.319 -0.628 1.191", "Si 1.801 -0.372 1.903", "F -0.220 -3.028 -1.440", "O -1.132 3.533 1.221", "P -1.408 2.188 0.619", "O -2.809 2.266 -0.082", "O -0.305 1.886 -0.484", "O -1.409 0.999 1.593", "O 1.154 4.362 1.674", "O -3.891 0.044 -0.898", "O 2.223 3.035 -0.189", "H -2.109 -3.241 0.248", "H -1.151 -3.033 1.741", "H -2.144 -1.696 1.150", "H 2.797 -3.179 -1.986", "H 3.818 -3.451 0.185", "H 2.004 -4.899 -0.478", "H -1.823 -1.447 -3.147", "H 0.571 -1.369 -3.589", "H -0.687 0.669 -3.328", "H 1.600 0.803 2.790", "H 2.849 -0.029 0.914", "H 2.229 -1.519 2.734", "H 2.887 2.386 0.092", "H 0.150 4.033 1.511", "H -0.582 0.196 1.436", "H -0.252 0.916 -0.767", "H -3.432 -0.745 -0.566", "H 1.198 5.319 1.498", "H -3.881 -0.048 -1.864", "H -3.199 1.387 -0.403", "H 1.411 2.517 -0.389", "H 1.705 3.871 0.939"], "intermediate 2": ["C -1.261 -2.280 0.626", "Si 0.124 -1.882 -0.537", "O 1.678 -2.377 -0.277", "Si 2.746 -3.451 -0.928", "O -0.060 -0.618 -1.626", "Si -0.339 -0.710 -3.273", "O 0.686 -0.439 0.820", "Si 2.291 -0.093 1.192", "F -0.200 -3.071 -1.705", "O -1.010 3.810 0.484", "P -1.244 2.323 0.116", "O -2.656 2.354 -0.549", "O -0.164 1.989 -0.987", "O -1.141 1.348 1.254", "O 0.769 4.269 2.230", "O -3.701 0.098 -1.257", "O -0.099 2.163 3.683", "H -0.855 -2.711 1.555", "H -1.812 -1.369 0.904", "H -1.964 -2.999 0.182", "H 2.923 -3.199 -2.378", "H 4.036 -3.251 -0.229", "H 2.280 -4.843 -0.721", "H -1.653 -1.332 -3.552", "H 0.744 -1.459 -3.946", "H -0.346 0.691 -3.747", "H 2.251 1.178 1.953", "H 3.082 0.096 -0.041", "H 2.863 -1.160 2.036", "H 0.578 1.521 3.948", "H -0.250 4.009 1.164", "H -0.023 0.236 1.070", "H -0.073 1.016 -1.194", "H -3.260 -0.665 -0.848", "H 1.665 4.110 1.894", "H -3.646 -0.064 -2.213", "H -3.041 1.453 -0.832", "H -0.504 1.785 2.868", "H 0.583 3.522 2.861"], "saddle 3": ["C -1.310 -2.291 0.614", "Si 0.049 -1.989 -0.596", "O 1.588 -2.459 -0.287", "Si 2.747 -3.457 -0.904", "O -0.070 -0.679 -1.619", "Si -0.260 -0.668 -3.283", "O 0.679 -0.437 0.929", "Si 2.283 -0.024 1.134", "F -0.301 -3.149 -1.753", "O -1.027 3.794 0.494", "P -1.277 2.299 0.164", "O -2.672 2.337 -0.536", "O -0.177 1.926 -0.909", "O -1.212 1.357 1.329", "O 0.797 4.260 2.199", "O -3.710 0.089 -1.281", "O -0.053 2.178 3.699", "H -0.900 -2.716 1.543", "H -1.820 -1.353 0.875", "H -2.047 -2.994 0.199", "H 2.951 -3.180 -2.346", "H 3.998 -3.186 -0.161", "H 2.353 -4.875 -0.723", "H -1.589 -1.206 -3.651", "H 0.814 -1.456 -3.926", "H -0.162 0.750 -3.688", "H 2.318 1.272 1.853", "H 2.953 0.128 -0.177", "H 2.969 -1.057 1.939", "H 0.620 1.526 3.947", "H -0.255 3.996 1.157", "H -0.028 0.226 1.173", "H -0.100 0.953 -1.109", "H -3.317 -0.673 -0.826", "H 1.682 4.088 1.841", "H -3.586 -0.091 -2.227", "H -3.055 1.439 -0.830", "H -0.494 1.800 2.903", "H 0.621 3.521 2.841"], "the products' complex": ["C 0.774 1.151 2.291", "Si -0.901 0.541 1.894", "O -0.969 -1.036 1.578", "Si -1.676 -2.513 1.400", "O -1.574 1.403 0.660", "Si -3.111 1.721 0.074", "O 2.479 -1.284 0.439", "Si 2.366 -2.700 1.281", "F -1.889 0.795 3.158", "O 2.581 1.540 -1.876", "P 1.067 1.188 -1.814", "O 0.381 2.356 -0.990", "O 0.739 -0.142 -1.212", "O 0.637 1.347 -3.305", "O -1.797 -1.064 -1.743", "O 3.955 0.951 0.193", "O -1.805 0.732 -3.762", "H 1.219 0.544 3.095", "H 0.727 2.200 2.621", "H 1.427 1.089 1.410", "H -0.921 -3.272 0.381", "H -3.089 -2.356 0.987", "H -1.618 -3.227 2.697", "H -3.688 2.842 0.849", "H -3.952 0.514 0.223", "H -2.958 2.099 -1.345", "H 1.954 -3.817 0.394", "H 1.397 -2.601 2.401", "H 3.718 -2.960 1.826", "H -1.933 0.045 -3.053", "H 3.135 1.346 -1.026", "H -0.352 1.139 -3.508", "H 1.751 -0.939 -0.147", "H 3.509 0.100 0.434", "H -0.879 -0.819 -1.480", "H 3.780 1.554 0.933", "H -0.344 2.054 -0.389", "H -2.400 1.460 -3.524", "H -1.738 -1.982 -2.045"]}, "run_times": ["search by a learned potential (OrbMol-v2) plus a model of solvation (39 atoms): 1,163 s on 32 vCPUs (AMD EPYC).", "convergence of saddles, with the descents to their ends, by B3LYP-D4 in C-PCM water, in PySCF, 5 runs (39 atoms): 1,510 to 3,190 s each on 16 vCPUs (AMD EPYC, Intel Xeon).", "relaxation of the lowest candidates by B3LYP-D4 in C-PCM water, in PySCF, 6 runs (39 atoms): 99 to 1,767 s each on 16 vCPUs (AMD EPYC, Intel Xeon).", "vibrations by B3LYP-D4 in C-PCM water, in PySCF, 14 runs (39 atoms): 1,057 to 1,860 s each on 32 vCPUs (AMD EPYC, Intel Xeon).", "def2-TZVPD single points in PySCF, in four functionals in SMD water, and in ωB97M-V also in C-PCM and a vacuum, 9 runs (39 atoms): 835 to 1,217 s each on 16 vCPUs (AMD EPYC, Intel Xeon).", "search by a learned potential (OrbMol-v2) plus a model of solvation, 3 runs (16 to 20 atoms): 174 to 689 s each on 16 vCPUs (AMD EPYC, Intel Xeon).", "relaxation of the lowest candidates by B3LYP-D4 in C-PCM water, in PySCF, 2 runs (19 to 20 atoms): 205 to 320 s each on 8 vCPUs (AMD EPYC).", "vibrations by B3LYP-D4 in C-PCM water, in PySCF, 3 runs (16 to 20 atoms): 168 to 328 s each on 16 vCPUs (AMD EPYC).", "search by a learned potential (OrbMol-v2) plus a model of solvation, 2 runs (2 to 6 atoms): 11 to 18 s each on 4 vCPUs (AMD EPYC).", "relaxation of the lowest candidates by B3LYP-D4 in C-PCM water, in PySCF, 3 runs (2 to 16 atoms): 12 to 230 s each on 4 vCPUs (AMD EPYC).", "vibrations by B3LYP-D4 in C-PCM water, in PySCF, 2 runs (2 to 6 atoms): 7 to 21 s each on 4 vCPUs (AMD EPYC).", "def2-TZVPD single points in PySCF, in four functionals in SMD water, and in ωB97M-V also in C-PCM and a vacuum, 5 runs (2 to 20 atoms): 11 to 360 s each on 4 vCPUs (AMD EPYC)."]}